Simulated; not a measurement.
{"conductor": "PtSi (MnP type)", "space_group": "Pnma (62)", "shape": "a free-standing wire along [001]", "atoms_in_the_bare_cut's_repeat": "Pt9Si9", "nominal_diameter_nm_at_r²SCAN's_lattice": 0.76, "series": ["The wires of PtSi (MnP type) along [001]", "Conductors' bare wires of about 0.8 nm in diameter"], "about": "The ballistic conductance counts the channels that are open along the current, with the atoms at rest. It's the most that this perfect periodic structure could pass, with ideal contacts, and isn't a resistivity: a real line conducts far less once it's longer than a mean free path, and roughness can scatter its surface's states most.", "method": "Plane-wave PAW DFT in VASP, in r²SCAN, PBEsol, RPBE and PBEsol+SOC, at 450 eV, with the datasets Si and Pt, about 11 Å of vacuum and no dipole correction. The structure is r²SCAN's, and in PBEsol and RPBE it's scaled evenly to that method's own bulk volume, without being relaxed again. PBEsol+SOC adds spin–orbit coupling to PBEsol's converged potential, without further self-consistency. The self-consistent run, which gives the work function, has a Gaussian smearing of 0.06 eV, and k-points that span 60 Å or more. In its fixed potential we took the bands and their slopes at 35 k-points in r²SCAN, on a mesh that is 4 times as fine near the Fermi level. Our own script then continued each level linearly across its cell of that mesh, found the chemical potential at 300 K, and averaged the number of open channels over the electrons' energies. The bulk's values are calculated likewise, along the same direction. The nominal diameter and cross-section are those of a cylinder that holds the conductor's atoms at the bulk's mean volume for an atom. The excess energy is at 0 K, over as much of the bulk crystal as its atoms make. 1 fΩ m² is 10⁻¹⁵ Ω m², and one quantum is 77.5 µS.", "structure_found_by": "Of the round cuts of about this diameter through the crystal, we took the one that breaks the fewest bonds for its girth and keeps near the formula, by a count of bonds and not by DFT. It keeps r²SCAN's bulk lattice along its axis, in the shortest repeat. PBEsol relaxed all its atoms, both as cut and from a shaken start with no symmetry. The shaken one ended no lower, to within 7 meV, so r²SCAN then relaxed the other. Longer repeats and other packings weren't searched, so it needn't be the lowest form, and a real wire might reconstruct or break up. r²SCAN's relaxation has 0.1 eV of smearing, and k-points that span 80 Å or more. With those it also tried a start with parallel moments and one with mixed signs. No moment of 0.1 μB stayed that lowers the cell by 3 meV, so the final runs start with no spin. r²SCAN was also searched again with its final run's settings, from parallel and mixed moments, and the lowest settled state is taken if it's over 3 meV lower, in that method alone and with no further relaxation.", "tests": "Our sums gave free electrons' exact conductance within 1% in one, two and three dimensions, but they can miscount at a node or a small gap, usually upwards, unless the mesh there is very fine. Several metals' bulk conductances are within about 1% of those that a second code, our DFT code, gave by another method, and CoSi's and CuAl2's within 3%. A finer mesh moved most tested bulks' by at most about 1%. In six wires, of Cu, Ru, Mo, NiAl, CoSi and NbAs, a cutoff of 600 eV, 5 Å more vacuum or denser k-points in the self-consistent run moved r²SCAN's conductance by at most 1.3%, its excess energy by 0.2% and its work function by 0.09 eV (2%). Two other settings matter more. ", "lab_check": "The conductance hasn't been checked against measurements. The work functions missed our check, on 24 clean faces of ten elements, in films of 1.5 nm or more, against Derry, Kern and Worth's recommended values (as arXiv:1902.07811 quotes them). On average r²SCAN's were 0.28 eV (5.9%) off, PBEsol's 0.20 eV (4.2%) and RPBE's 0.41 eV (8.7%), mostly too low, where our mark was 5%. Their changes between faces were 38 to 43% off, against a mark of 35%, though about 89% had the right sign.", "doubts": ["Some of these results are doubtful; see the notes after them."], "results": {"r²SCAN": {"ballistic_conductance_along": {"[001]": {"in_quanta_of_2e2_over_h": 0.71, "per_area_of_the_cross_section_per_fOhm_m2": 0.12, "the_bulk's_per_fOhm_m2": 0.391, "over_the_bulk's": 0.308, "quanta_with_the_chemical_potential_shifted_by_eV": {"-0.2": 1.9, "-0.1": 1.82, "+0.1": 2.64, "+0.2": 2.38}, "conductivity_over_the_bulk's_if_all_states_had_one_lifetime": 0.173}}, "gap_eV": 0.08, "density_of_states_at_the_chemical_potential_per_eV_and_atom_of_the_conductor": 0.108, "the_bulk's_density_of_states": 0.222, "work_function_eV": 4.69, "excess_energy_eV_per_atom": 0.843, "excess_energy_per_nominal_surface_J_m2": 1.71}, "PBEsol": {"lengths_scaled_by": 0.9954, "ballistic_conductance_along": {"[001]": {"in_quanta_of_2e2_over_h": 0.773, "per_area_of_the_cross_section_per_fOhm_m2": 0.132, "the_bulk's_per_fOhm_m2": 0.398, "over_the_bulk's": 0.333, "quanta_with_the_chemical_potential_shifted_by_eV": {"-0.2": 1.83, "-0.1": 1.84, "+0.1": 2.79, "+0.2": 2.24}, "conductivity_over_the_bulk's_if_all_states_had_one_lifetime": 0.182}}, "gap_eV": 0.08, "density_of_states_at_the_chemical_potential_per_eV_and_atom_of_the_conductor": 0.125, "the_bulk's_density_of_states": 0.233, "work_function_eV": 4.71, "excess_energy_eV_per_atom": 0.913, "excess_energy_per_nominal_surface_J_m2": 1.86}, "RPBE": {"lengths_scaled_by": 1.0107, "ballistic_conductance_along": {"[001]": {"in_quanta_of_2e2_over_h": 1.04, "per_area_of_the_cross_section_per_fOhm_m2": 0.173, "the_bulk's_per_fOhm_m2": 0.384, "over_the_bulk's": 0.45, "quanta_with_the_chemical_potential_shifted_by_eV": {"-0.2": 1.82, "-0.1": 1.88, "+0.1": 2.77, "+0.2": 1.91}, "conductivity_over_the_bulk's_if_all_states_had_one_lifetime": 0.275}}, "density_of_states_at_the_chemical_potential_per_eV_and_atom_of_the_conductor": 0.152, "the_bulk's_density_of_states": 0.243, "work_function_eV": 4.56, "excess_energy_eV_per_atom": 0.663, "excess_energy_per_nominal_surface_J_m2": 1.31}, "PBEsol+SOC": {"lengths_scaled_by": 0.9954, "ballistic_conductance_along": {"[001]": {"in_quanta_of_2e2_over_h": 1.43, "per_area_of_the_cross_section_per_fOhm_m2": 0.244, "the_bulk's_per_fOhm_m2": 0.39, "over_the_bulk's": 0.627, "quanta_with_the_chemical_potential_shifted_by_eV": {"-0.2": 1.92, "-0.1": 1.69, "+0.1": 2.07, "+0.2": 1.97}, "conductivity_over_the_bulk's_if_all_states_had_one_lifetime": 0.313}}, "density_of_states_at_the_chemical_potential_per_eV_and_atom_of_the_conductor": 0.249, "the_bulk's_density_of_states": 0.242}}, "agreement_on_the_conductance_per_area": {"[001]": {"range_across_methods_as_percent_of_their_mean": 74, "it_is": "below the bulk's in every method"}}, "inside_the_wire": {"about": "In r²SCAN. The shares of the conductance along [001] weigh each state by its projections on the atoms' spheres, which favour d orbitals.", "a_bond_joins_atoms_of_the_ideal_cut_within_A": 2.9, "percent_of_the_bulk's_bonds_lost": 36, "mean_change_in_a_bond's_length_percent": -1.5, "widest_distance_across_between_nuclei_A": 6.5, "percent_of_atoms_that_lost_a_bond": 89, "percent_of_the_conductance_on_those": 91}, "structure_in_r²SCAN": {"repeat_A": [[5.953, 0.0, 0.0]], "currents'_directions": {"[001]": [1.0, 0.0, 0.0]}, "atoms_A": [["Pt", 1.12, 3.356, 7.468], ["Si", 5.659, 3.441, 9.455], ["Si", 2.594, 5.157, 8.105], ["Pt", 4.854, 5.509, 6.744], ["Si", 3.316, 3.691, 6.173], ["Pt", 1.94, 3.778, 10.154], ["Pt", 4.367, 5.434, 9.779], ["Si", 2.512, 1.788, 8.655], ["Pt", 4.588, 2.193, 7.582], ["Si", 0.605, 5.625, 5.055], ["Pt", 4.02, 2.157, 10.366], ["Pt", 1.395, 6.852, 6.861], ["Si", 5.719, 7.033, 8.627], ["Si", 0.512, 5.524, 10.84], ["Si", 3.566, 7.527, 7.783], ["Pt", 1.91, 6.954, 9.607], ["Si", -0.382, 3.117, 5.574], ["Pt", 1.644, 3.664, 4.586]]}, "notes_on_the_results": {"doubts": ["An atom moved by 1.5 Å from the ideal cut, so this has partly rebuilt itself, and may no longer have the named faces or the crystal's packing.", "In r²SCAN, PBEsol and RPBE it has a gap, so only thermal carriers conduct, and their number is very unsure, as these functionals usually underestimate gaps. The work function is then counted from within that gap."]}, "run_times": ["r²SCAN relaxation of a bulk crystal, in VASP, 2 runs (8 atoms): 146 to 396 s each on 16 vCPUs (AMD EPYC).", "r²SCAN bands of a bulk crystal, in VASP (8 atoms): 696 s on 32 vCPUs (AMD EPYC).", "PBEsol relaxation of a bulk crystal, in VASP, 2 runs (8 atoms): 35 to 185 s each on 16 vCPUs (Intel Xeon).", "PBEsol bands of a bulk crystal, in VASP (8 atoms): 383 s on 32 vCPUs (Intel Xeon).", "RPBE relaxation of a bulk crystal, in VASP, 2 runs (8 atoms): 37 to 181 s each on 16 vCPUs (AMD EPYC, Intel Xeon).", "RPBE bands of a bulk crystal, in VASP (8 atoms): 431 s on 32 vCPUs (AMD EPYC).", "PBEsol bands with spin–orbit coupling of a bulk crystal, in VASP (8 atoms): 1,578 s on 32 vCPUs (AMD EPYC).", "PBEsol relaxation of a wire, in VASP, which ended unfinished, 2 runs (18 atoms): 617 to 720 s each on 32 vCPUs (AMD EPYC, Intel Xeon).", "PBEsol relaxation of a wire, in VASP, 2 runs (18 atoms): 340 to 360 s each on 32 vCPUs (AMD EPYC, Intel Xeon).", "r²SCAN relaxation of a wire, in VASP (18 atoms): 668 s on 32 vCPUs (AMD EPYC).", "r²SCAN single point of a wire, in VASP, 4 runs (18 atoms): 389 to 836 s each on 32 vCPUs (AMD EPYC, Intel Xeon).", "r²SCAN bands of a wire, in VASP (18 atoms): 631 s on 32 vCPUs (Intel Xeon).", "r²SCAN single point of a bulk crystal, in VASP (8 atoms): 236 s on 16 vCPUs (AMD EPYC).", "PBEsol bands of a wire, in VASP (18 atoms): 368 s on 32 vCPUs (AMD EPYC).", "PBEsol single point of a bulk crystal, in VASP (8 atoms): 139 s on 16 vCPUs (AMD EPYC).", "RPBE bands of a wire, in VASP (18 atoms): 385 s on 32 vCPUs (AMD EPYC).", "RPBE single point of a bulk crystal, in VASP (8 atoms): 133 s on 16 vCPUs (AMD EPYC).", "PBEsol bands with spin–orbit coupling of a wire, in VASP (18 atoms): 1,123 s on 32 vCPUs (Intel Xeon)."]}